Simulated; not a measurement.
{"formula": "Pd2CuAu2", "space_group": "C2/m", "property": "relaxed structure and formation energy", "method": {"name": "r²SCAN", "program": "dft", "known_error": "On alloys and other crystals with few anions or none in our tests, it missed measured formation enthalpies by 0.05 eV per atom and volumes by 1.5% on average. Its competing phases and elements may have used any of our builds. Put on one zero, their energies agreed within 0.13 meV per atom in nine of ten, but about one magnetic run in fifty ended in another state."}, "notes": ["A learned potential took the relaxation's first steps, and DFT finished it. No distortion of lower symmetry was looked for, except any that an order of spins or orbitals brings, so the crystal may be unstable against one.", "The values with spin–orbit coupling rest on a further run, with no atom moved. All the others leave it out.", "The hull is built from a list of measured and predicted phases of these elements, in the same method. Most of those were relaxed by a learned potential and then loosely by DFT, which in a few left the potential's cell as it was.", "In our tests the cohesive energies of 22 transition metals missed by 0.4 eV per atom on average, and a compound carries its elements' errors in proportion.", "The states at the Fermi level are averaged over about 0.1 eV.", "The formation energy is relative to fcc Pd (ferromagnetic in r²SCAN, unlike the real metal; the moments lower that metal by about 10 meV per Pd atom), fcc Cu and fcc Au.", "Our list of phases has no other structure of this formula, so none was compared."], "values": {"formation_energy_eV_per_atom": -0.091, "energy_above_hull_meV_per_atom": 42, "cohesive_energy_eV_per_atom": 3.88, "band_gap_eV": 0.0, "states_at_fermi_level_per_eV_per_atom": 0.32, "unenhanced_sommerfeld_coefficient_mJ_per_K2_per_mol_of_atoms": 0.76, "density_g_per_cm3": 14.53, "volume_Å3_per_atom": 15.32, "magnetic_order": "none", "formation_energy_with_spin_orbit_eV_per_atom": -0.099, "band_gap_with_spin_orbit_eV": 0.0, "states_at_fermi_level_with_spin_orbit_per_eV_per_atom": 0.33, "dimensions_of_bonding": 3, "is_polar": false, "nearest_neighbours_Å": {"Cu–Au": 2.69, "Pd–Cu": 2.69}, "neighbours": {"Pd": "2 Cu at 2.69 Å, 5 Au (1 at 2.75, 2 at 2.78 and 2 at 2.81 Å) and 5 Pd (2 at 2.83, 2 at 2.86 and 1 at 2.93 Å) [cuboctahedron]", "Cu": "6 Au (4 at 2.69 and 2 at 2.95 Å), 4 Pd at 2.69 Å and 2 Cu at 2.86 Å [cuboctahedron]", "Au": "3 Cu (2 at 2.69 and 1 at 2.95 Å), 5 Pd (1 at 2.75, 2 at 2.78 and 2 at 2.81 Å) and 4 Au (2 at 2.81 and 2 at 2.86 Å) [cuboctahedron]"}, "lowest_mixture_of_other_formulas": [{"formula": "Pd3Cu2Au3", "space_group": "Immm", "share_of_atoms": 0.8, "formation_energy_eV_per_atom": -0.138, "structure_is_from": "OQMD"}, {"formula": "PdAu", "space_group": "I4_1/amd", "share_of_atoms": 0.2, "formation_energy_eV_per_atom": -0.111, "structure_is_from": "our own calculations"}], "energy_above_that_mixture_meV_per_atom": 42}, "structure": {"cell": {"a": 9.364, "b": 2.856, "c": 6.859, "beta": 123.34}, "sites": [["Pd", "4i", 0.406, 0, 0.6145], ["Cu", "2a", 0, 0, 0], ["Au", "4i", 0.2092, 0, 0.7994]], "relaxed_in": "r²SCAN", "before_relaxation": {"source": "a calculated one from the Alexandria database", "space_group": "C2/m", "cell": {"a": 9.439, "b": 2.869, "c": 6.934, "beta": 122.17}, "sites": [["Pd", "4i", 0.4046, 0, 0.6127], ["Cu", "2a", 0, 0, 0], ["Au", "4i", 0.2072, 0, 0.799]]}}, "notes_on_the_results": {"notes": ["No lower state came from starting with parallel spins."]}, "run_times": {"relaxation_and_ground_state": ["The learned potential PET-MAD, first guess at the structure, which DFT may not use (5 atoms): 13 s on 4 vCPUs (AMD EPYC).", "r²SCAN single point, 5 runs (5 atoms): from 8 s (400 k-points, light settings) to 50 s (1,200 k-points) on 4 vCPUs (Intel Xeon), summing to 1.7 min.", "r²SCAN relaxation, 2 runs (5 atoms, 5 steps): 8 s (525 k-points) and 12 s (1,200 k-points) on 16 vCPUs (Intel Xeon).", "r²SCAN single point with band energies (5 atoms, 540 k-points, bands at 733 k-points): 11 s on 16 vCPUs (Intel Xeon).", "r²SCAN single point with density of states (5 atoms, 240 k-points, 1,920-point k-mesh for the density of states): 23 s on 4 vCPUs (Intel Xeon).", "r²SCAN+SOC single point with density of states (5 atoms, 240 k-points, 1,920-point k-mesh for the density of states): 27 s on 16 vCPUs (Intel Xeon).", "Together these used 25 vCPU-minutes."]}}